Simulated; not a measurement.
{"formula": "Y3Rh5Ga2", "space_group": "P4/mbm", "property": "electric field gradients and quadrupole couplings", "method": {"name": "r²SCAN", "program": "dft", "known_error": "In our tests on 74 crystals, 83 quadrupole couplings of various elements lay typically 10% from the measured ones, and within 25% four times in five, though small ones can be far off."}, "notes": ["The gradients are for atoms at rest. Vzz is the tensor's principal value of largest size. A coupling is the size of eQVzz/h, for the isotope's tabulated quadrupole moment Q (Stone, IAEA, INDC(NDS)-0833, 2021). A site's number counts its element's sites in the structure's order."], "caution": "Some of these results are doubtful; see the notes after them.", "structure": {"cell": {"a": 9.98, "c": 3.578}, "sites": [["Y", "2a", 0, 0, 0], ["Y", "4g", 0.1732, 0.6732, 0], ["Rh", "2c", 0, 0.5, 0.5], ["Rh", "8j", 0.071, 0.2145, 0.5], ["Ga", "4g", 0.3773, 0.8773, 0]], "relaxed_in": "r²SCAN", "starting_structure": "a calculated one from the Alexandria database"}, "values": {"sites": {"Y1": {"Vzz_1e21_V_per_m2": null}, "Y2": {"Vzz_1e21_V_per_m2": -3.69, "asymmetry": 0.63}, "Rh1": {"Vzz_1e21_V_per_m2": -7.49, "asymmetry": 0.2}, "Rh2": {"Vzz_1e21_V_per_m2": 5.79, "asymmetry": 0.49}, "Ga": {"Vzz_1e21_V_per_m2": -3.28, "asymmetry": 0.08, "Vzz_axis": "along c", "isotope": "69Ga", "quadrupole_coupling_size_MHz": 13.6, "highest_NQR_line_MHz": 6.78}}}, "ground_state": {"method": "r²SCAN", "program": "dft", "energy_above_hull_meV_per_atom": 31, "magnetic_order": "none"}, "notes_on_the_results": {"notes": ["In 10²¹ V/m², Vzz comes out as −0.03 (asymmetry 0.00) at Y1. That isn't given as a value, since it changes much with the k-points.", "By Löwdin's projections, Ga's p orbital along the axis of Vzz holds 0.76 electrons, and the two across it 0.80 each on average. These counts move charge from anions to cations, so they compare only between sites with like neighbours, and to about 0.03 electron. In our tests an imbalance of under 0.2 electron followed the gradient poorly.", "At Y2, Rh1 and Rh2, a coarser mesh of k-points may change the gradient by up to a quarter, or by 0.04 × 10²¹ V/m² where it is small."]}, "run_times": {"this_property": ["r²SCAN single point with electric field gradients, 2 runs (20 atoms): 16 s (550 k-points) and 21 s (252 k-points) on 16 vCPUs.", "r²SCAN single point (20 atoms, 252 k-points): 18 s on 16 vCPUs (AMD EPYC).", "Together these used 15 vCPU-minutes."]}}